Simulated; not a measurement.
{"defect": "interstitial O", "place": "0.6 Å into the Si from interface 2, the lower (001) face of Si under HfO₂", "stack": "HfO₂ on Si(001)", "series": ["interstitial O in a stack of HfO₂ on Si(001), by its depth at interface 2, the lower (001) face of Si under HfO₂"], "model": "The clean cell has 237 atoms and is 10.9 × 10.9 Å in the plane. It repeats 17 Å of Si and 14 Å of amorphous HfO₂, with no vacuum. The cell is a periodic stack of 17 Å of Si(001), at its own r²SCAN lattice in the plane, and 14 Å of amorphous HfO₂, of about 10.0 g/cm³. The channel's two faces have 24 Si–O and 4 Si–H bonds, and 2 Si–Si between their own atoms. The film has just enough oxygen to close every shell. The learned potentials NEP89 and PET-MAD melted the film and cooled it over about 160 ps, with restraints that kept the faces' chosen bonds, the layers and a small dipole, and kept it from crystallising. It was chosen from several such quenches for a clean gap and a weak field in the channel, in r²SCAN. r²SCAN made and undid 24 defects in it, to let it settle, and relaxed its atoms and its period. A real interface has many local structures, and this is only one model.", "method": "Plane-wave PAW DFT in our DFT code, with waves that fade out about a cutoff of 510 eV and end at 561, the one k-point (¼, ¼, ¼) and 0.01 eV of Gaussian smearing. The meta-GGA r²SCAN and the screened hybrid HSE06 each relaxed all the atoms, at a fixed lattice. The learned potential PET-MAD, which knows no charge, relaxed 126 starts near this site and proposed 20 forms. Rough neutral single points, and then the relaxed states' orbitals, suggested which charges could be stable with the Fermi level between about -1.6 and 2.7 eV on HSE06's scale below. No charge past ±4 was tried, nor past ±2 in a cell that differs from the clean one only by an O atom or an added H. r²SCAN relaxed the likeliest forms, and some that were built by rule, with the charge +1, 0, −1 or −2. In each charge that it held, it also relaxed any new form among the lowest two that another learned potential found from those forms and 32 or more distortions. That search had two rounds, whose starts and forms are counted together, repeats included. The second had more and other distortions, and handed up to twice as many forms to r²SCAN. HSE06 relaxed the lowest of them and further starts, with the charge +1, 0, −1 or −2. Each charge's lowest state was then solved again, in every functional, with a free spin and a search for lower electronic states. A charge counts only if it stays at the defect. Its periodic images are removed by this study's own solution of Komsa and Pasquarello's model, with a Gaussian charge and a fitted dipole between layers of calculated permittivity, lined up at the far atoms. As a check, HSE06 relaxed each state again in a cell of twice the area, without that search. A layer's band edges are calculated apart, in the same functional on a k-mesh, and lined up by the potential at its inner atoms. They are the bulk material's, and lack a thin layer's confinement, though a monolayer's are those of the lone sheet. A crystal's have r²SCAN's shift from spin–orbit coupling, which nothing else has, and a glass's lie in the tails of its bands. No energy has vibrations or temperature.", "known_errors": "Against 10 measured levels of dangling bonds at Si and SiC under SiO₂, HSE06 was 0.58 eV off on average (28% of the gap). That failed our check, as it did no better between like cases than predicting no change. On Si its +1/0 levels were on average 0.31 eV too low (28%), and its 0/−1 levels 0.13 eV too high (12%). On SiC those of a C adatom over a second-layer C, which may not be the measured centre, were 2.01 eV too high (62%). Against 46 measured levels of main-group defects in bulk crystals, placed in the middle of such stacks' channels, HSE06 gave a value for 43, and was 0.13 eV off on average (7% of the gap). That missed our marks, but beat predicting no change between like cases. Against 24 measured levels of transition metals placed likewise, HSE06 was 0.18 eV off on average (13% of the gap). That passed our check. Against 9 measured levels in insulators, which are less surely assigned, HSE06 gave a value for 7, and was 0.54 eV off on average (8% of the insulator's calculated gap), mostly too low. That missed our marks, but beat predicting no change between like cases. Against 36 measured valence offsets at insulators, HSE06 was 0.73 eV off on average (36% of their size), mostly too low. That missed our marks, but beat predicting no change between like cases. HSE06's isotropic hyperfine couplings were a median of 22% from 9 measured ones. That missed our marks, but beat predicting no change between like cases. This stack's HSE06 barrier for holes from Si into amorphous HfO₂, as a mean over its interfaces, is 0.20 eV (8%) under the median of 6 laboratories' measurements, which span 0.6 eV. This stack's HSE06 barrier for electrons from the valence edge of Si into amorphous HfO₂, as a mean over its interfaces, is 0.07 eV (2%) under one laboratory's measurement. A 4×4 k-mesh moved r²SCAN's formation energies of seven defects by up to 0.03 eV (about 1%) in a stack on Si that is 12 Å wide, and a Si vacancy's by 0.18 eV (about 5%) in one of 11 Å. The search for forms had one round unless the method says two, and it can miss a lower one, above all in a glass. After one round, a harder search put some charge over 0.1 eV lower in r²SCAN in 18 of 70 random defects, by 0.55 eV on average (19% of those formation energies) and up to 1.3. After two, a third round did so in 8 of 50 others, by 0.47 eV on average (23% of those formation energies) and up to 1.0. A state with fewer than two unpaired electrons had our DFT code's light search for lower electronic states, and its standard one lowered none of 180 such states. In 139 defects, VASP's r²SCAN levels on the same structures differed by 0.02 eV on average (0.8% of the first layer's HSE06 gap).", "notes": ["In HSE06 these atoms have left their sites in the clean stack, by up to 2.2 Å: in charge −1, O117. The energies and levels of such a charge include that rearrangement.", "In HSE06's charge −1 and −2 the defect's rebonding has left Si16 short of a bond, about 5 Å away and 1.8 Å into the Si from interface 2, the lower (001) face of Si under HfO₂. In charge −1 an unpaired electron is centred there. A carrier on such an atom counts as staying at the defect, but the place given and the model of the images don't follow it there. ", "In HSE06's charge −1 the added atom has pushed one of the stack's own over 2 Å away. The place given is the added atom's, and the trap may lie several Å from it.", "In charge −1 it lies 1.0 Å into the amorphous HfO₂ from interface 2, the lower (001) face of Si under HfO₂.", "In charge −2 it lies 0.8 Å into the amorphous HfO₂ from interface 2, the lower (001) face of Si under HfO₂.", "At a level outside the gap of Si, one of the two charges would in time give its carrier to those bands. It stays at the defect here, since this thin cell's gap is wider or its own atoms hold it."], "conventions": "Edges, levels and orbitals count from each functional's own valence edge of Si, where that layer comes nearest to the defect. A formation energy has the Fermi level there, and exchanges atoms with O₂ molecules. Atoms keep their numbers in the clean stack. The near atoms' places count from the defect's centre, with z across the layers. Each is at its periodic image nearest that, so a bond may cross the cell's edge. An IAO charge is an atom's charge in our DFT code's intrinsic atomic orbitals. A distortion includes any shift of whole layers against each other, which so small a cell can exaggerate.", "band_edges_eV": {"HSE06": {"Si": {"valence": 0.0, "conduction": 1.13}, "amorphous HfO₂": {"valence": -2.86, "conduction": 2.69}}, "HISS": {"Si": {"valence": 0.0, "conduction": 1.41}, "amorphous HfO₂": {"valence": -3.22, "conduction": 3.13}}, "TASK": {"Si": {"valence": 0.0, "conduction": 1.0}, "amorphous HfO₂": {"valence": -2.6, "conduction": 2.71}}, "r²SCAN": {"Si": {"valence": 0.0, "conduction": 0.76}, "amorphous HfO₂": {"valence": -2.34, "conduction": 2.11}}, "G₀W₀ from HSE06, in the bulk crystal, on HSE06's scale, with no like correction to the defect's levels": {"known_error": "G₀W₀'s edges aren't shown to be better than the hybrids'. It has no vertex terms or vibrations, its gap of Si is 1.41 eV, or 26% over the 1.12 measured at room temperature, and a start from r²SCAN made seven crystals' gaps 6 to 15% narrower.", "Si": {"valence": -0.55, "conduction": 0.86}}}, "lowest held charges as the Fermi level rises through the gap of Si": {"HSE06": ["0"], "HISS": ["0"], "TASK": ["0"], "r²SCAN": ["0"]}, "charge_transition_levels": [{"charges": "0/−1", "eV": {"HSE06": 1.72, "HISS": 1.99, "TASK": 1.77}, "against Si": {"over the conduction edge": ["HSE06", "HISS", "TASK", "r²SCAN"]}, "in_HSE06": {"both_charges_can_be_the_lowest": false, "mass_weighted_distortion_angstrom_root_u": 13.4, "note": "The two charges differ in their bonds, so the distortion and any relaxation energy include that rebonding, which may have a barrier.", "from the edges of Si, eV": {"over_valence": 1.72, "under_conduction": -0.59}, "from the edges of amorphous HfO₂, eV": {"over_valence": 4.58, "under_conduction": 0.97}}}, {"charges": "0/−2", "eV": {"HSE06": 1.42, "TASK": 1.26, "r²SCAN": 1.09}, "against Si": {"over the conduction edge": ["HSE06", "HISS", "TASK", "r²SCAN"]}, "in_HSE06": {"both_charges_can_be_the_lowest": true, "mass_weighted_distortion_angstrom_root_u": 17.6, "note": "The two charges differ in their bonds, so the distortion and any relaxation energy include that rebonding, which may have a barrier.", "from the edges of Si, eV": {"over_valence": 1.42, "under_conduction": -0.29}, "from the edges of amorphous HfO₂, eV": {"over_valence": 4.28, "under_conduction": 1.27}, "eV in a cell of twice the area": 1.48}}, {"charges": "−1/−2", "eV": {"HSE06": 1.12, "HISS": 1.52, "TASK": 0.76, "r²SCAN": 0.85}, "against Si": {"in the gap": ["HSE06", "TASK"], "over the conduction edge": ["HISS", "r²SCAN"]}, "in_HSE06": {"both_charges_can_be_the_lowest": false, "mass_weighted_distortion_angstrom_root_u": 13.9, "that without the shift of the whole Si against the rest": 11.3, "note": "The two charges differ in their bonds, so the distortion and any relaxation energy include that rebonding, which may have a barrier.", "from the edges of Si, eV": {"over_valence": 1.12, "under_conduction": 0.01}, "from the edges of amorphous HfO₂, eV": {"over_valence": 3.98, "under_conduction": 1.57}, "eV in a cell of twice the area": 1.21}}], "U = E(q+1) + E(q−1) − 2E(q), in eV, by q": {"−1": {"HSE06": -0.6, "HISS": -0.46, "TASK": -1.01, "r²SCAN": -0.48}}, "charge_states": [{"charge": "0", "formation_energy_eV": {"HSE06": -3.83, "HISS": -4.2, "r²SCAN": -3.94}, "in_HSE06": {"net_spin_moment_mu_B": 0, "atoms": [{"atom": "O238", "bonds_angstrom": {"Si1": 1.62, "Si9": 1.648}, "bond_angles_degrees": [133.3], "iao_charge": -0.91}, {"atom": "Si1", "bonds_angstrom": {"O119": 1.593, "O238": 1.62, "O117": 1.629, "Si16": 2.337}, "bond_angles_degrees": [103.9, 107.3, 107.4, 110.4, 113.0, 114.7], "iao_charge": 1.45, "iao_charge_in_the_clean_stack": 1.07}, {"atom": "Si9", "bonds_angstrom": {"O238": 1.648, "Si2": 2.353, "Si17": 2.361, "Si18": 2.382}, "bond_angles_degrees": [101.8, 105.8, 105.9, 106.4, 117.4, 118.5], "iao_charge": 0.49, "iao_charge_in_the_clean_stack": -0.18}, {"atom": "O123", "bonds_angstrom": {"Si5": 1.637, "Hf169": 2.053}, "bond_angles_degrees": [137.6], "iao_charge": -0.86, "iao_charge_in_the_clean_stack": -0.88}, {"atom": "Hf211", "bonds_angstrom": {"O181": 1.979, "O184": 2.005, "O131": 2.062, "O175": 2.065, "O202": 2.074}, "iao_charge": 1.55, "iao_charge_in_the_clean_stack": 1.56}], "new_bonds_angstrom": {"Si1–O238": 1.62, "Si9–O238": 1.65}, "broken_bonds_angstrom": {"Si1–Si9": 3.0, "O123–Hf211": 2.99}, "largest_move_of_a_host_atom_angstrom": {"within 5 Å": 0.59, "beyond": 0.22}, "included_correction_for_periodic_images_eV": -0.01, "near_atoms_angstrom": {"O238": [0.0, 0.0, 0.0], "Si1": [-0.33, -1.52, -0.44], "Si9": [0.97, 0.66, 1.16], "O117": [1.09, -2.33, -0.48], "O119": [-0.84, -1.57, -1.95], "Si2": [2.13, 2.3, -0.06], "Si16": [-1.89, -2.37, 1.07], "Si17": [-0.47, 1.84, 2.61], "Si18": [2.22, -0.85, 2.52], "O118": [0.92, 3.36, -0.39], "O120": [2.79, 2.07, -1.52], "Si14": [-1.87, 3.2, 1.31], "O175": [1.39, -0.26, -3.77], "Si4": [2.11, -3.5, 0.05], "Si22": [-3.13, -0.89, 2.49], "Hf213": [-0.1, -1.67, -3.77], "O155": [0.47, 2.52, -3.23], "O202": [1.66, -2.93, -3.44], "O123": [4.7, -0.18, -1.49], "Hf211": [3.08, -1.43, -3.67], "Si5": [5.14, -0.97, -0.13], "O181": [4.48, -2.64, -2.95], "Hf169": [-5.27, 0.74, -3.08], "O131": [4.45, -0.09, -4.42], "O184": [3.05, -1.85, -5.63]}}, "change of HSE06's formation energy in a cell of twice the area, eV": -0.09, "higher_forms_without_the_electronic_search": {"r²SCAN": [{"eV_higher": 0.51, "net_spin_moment_mu_B": 0, "new_bonds_angstrom": {"Si1–O238": 1.62, "Si4–O119": 1.63, "Si12–O117": 1.66, "Hf213–O238": 1.99}, "broken_bonds_angstrom": {"Si1–O117": 4.12, "Si4–Si12": 2.95, "O119–Hf213": 3.52, "O123–Hf211": 3.02}}, {"eV_higher": 1.11, "net_spin_moment_mu_B": 0, "new_bonds_angstrom": {"Si1–Si4": 2.33, "Si1–O238": 1.62, "Si9–O117": 1.68, "Hf211–O238": 2.03}, "broken_bonds_angstrom": {"Si1–Si9": 2.97, "Si1–Si16": 3.56, "Si4–O117": 3.36, "O123–Hf211": 2.96}}, {"eV_higher": 2.89, "net_spin_moment_mu_B": 0, "new_bonds_angstrom": {"Si1–O238": 1.61, "Hf213–O238": 2.11}, "broken_bonds_angstrom": {"Si1–Si9": 3.6, "O123–Hf211": 3.07}}, {"eV_higher": 4.61, "net_spin_moment_mu_B": 0, "new_bonds_angstrom": {"O175–O238": 1.49, "Hf211–O238": 2.14, "Hf213–O238": 2.24}}]}}, {"charge": "−1", "formation_energy_eV": {"HSE06": -2.11, "HISS": -2.21, "r²SCAN": -2.61}, "in_HSE06": {"net_spin_moment_mu_B": 1, "atoms": [{"atom": "O238", "bonds_angstrom": {"Si1": 1.62, "Hf211": 1.999}, "bond_angles_degrees": [128.3], "iao_charge": -0.87}, {"atom": "Si16", "bonds_angstrom": {"Si22": 2.339, "Si19": 2.343, "Si8": 2.365}, "bond_angles_degrees": [105.6, 107.0, 122.3], "iao_charge": -0.08, "iao_charge_in_the_clean_stack": -0.18}, {"atom": "Si1", "bonds_angstrom": {"O119": 1.611, "O238": 1.62, "O117": 1.645, "Si4": 2.326}, "bond_angles_degrees": [94.9, 104.4, 110.1, 113.5, 114.8, 119.1], "iao_charge": 1.42, "iao_charge_in_the_clean_stack": 1.07}, {"atom": "Si9", "bonds_angstrom": {"O117": 1.648, "Si18": 2.349, "Si2": 2.388, "Si17": 2.389}, "bond_angles_degrees": [102.5, 102.9, 106.8, 112.0, 113.1, 119.8], "iao_charge": 0.51, "iao_charge_in_the_clean_stack": -0.18}, {"atom": "Si4", "bonds_angstrom": {"H122": 1.491, "Si11": 2.311, "Si1": 2.326, "Si12": 2.348}, "bond_angles_degrees": [95.9, 107.2, 109.0, 110.0, 115.5, 118.1], "iao_charge": 0.0, "iao_charge_in_the_clean_stack": 0.69}, {"atom": "O117", "bonds_angstrom": {"Si1": 1.645, "Si9": 1.648}, "bond_angles_degrees": [130.1], "iao_charge": -0.89, "iao_charge_in_the_clean_stack": -0.91}, {"atom": "O123", "bonds_angstrom": {"Si5": 1.627, "Hf169": 2.008}, "bond_angles_degrees": [147.4], "iao_charge": -0.84, "iao_charge_in_the_clean_stack": -0.88}, {"atom": "Hf211", "bonds_angstrom": {"O238": 1.999, "O181": 1.999, "O202": 2.057, "O131": 2.088, "O175": 2.141, "O184": 2.299}, "iao_charge": 1.53, "iao_charge_in_the_clean_stack": 1.56}], "new_bonds_angstrom": {"Si1–Si4": 2.33, "Si1–O238": 1.62, "Si9–O117": 1.65, "Hf211–O238": 2.0}, "broken_bonds_angstrom": {"Si1–Si9": 2.99, "Si1–Si16": 3.62, "Si4–O117": 3.37, "O123–Hf211": 3.02}, "largest_move_of_a_host_atom_angstrom": {"within 5 Å": 2.14, "beyond": 0.28}, "hirshfeld_spins": {"Si16": 0.52}, "hyperfine_couplings_MHz": [{"atom": "Si16", "isotope": "Si-29", "isotropic": -249.0, "principal_values": [-388.2, -180.2, -178.6]}, {"atom": "O117", "isotope": "O-17", "isotropic": -35.1, "principal_values": [-45.5, -30.0, -29.9]}, {"atom": "Si15", "isotope": "Si-29", "isotropic": -24.8, "principal_values": [-34.3, -21.1, -19.1]}, {"atom": "Si8", "isotope": "Si-29", "isotropic": 22.0, "principal_values": [14.3, 25.7, 26.1]}], "localised_orbitals": [{"eV": 0.22, "spin": "up", "filling": 1.0, "share_on_the_near_atoms": 0.6, "largest_shares": {"Si16": 0.38, "Si15": 0.07, "Si8": 0.06}}], "included_correction_for_periodic_images_eV": 0.05, "near_atoms_angstrom": {"O117": [0.28, -0.57, 0.23], "Si9": [1.04, 0.54, 1.19], "Si1": [0.91, -1.61, -0.88], "O119": [-0.3, -1.87, -1.91], "O238": [2.23, -0.97, -1.57], "Si2": [2.11, 2.25, -0.08], "Si17": [-0.47, 1.78, 2.56], "Si16": [-1.97, -2.31, 1.21], "O118": [0.87, 3.3, -0.32], "Si18": [2.31, -0.82, 2.64], "O120": [2.8, 2.13, -1.54], "Si14": [-1.88, 3.2], "Si4": [2.02, -3.44, 0.03], "O155": [0.5, 2.49, -3.27], "Si22": [-3.18, -0.88, 2.6], "Hf213": [-0.09, -1.68, -3.85], "O175": [1.35, -0.27, -4.03], "Si12": [3.6, -2.19, 1.23], "Si19": [-0.56, -3.58, 2.59], "Hf211": [3.03, -1.41, -3.34], "Si8": [-3.57, -3.32, -0.22], "O202": [1.7, -2.97, -3.49], "O123": [4.89, -0.04, -1.39], "H122": [2.75, -4.15, -1.05], "Si11": [0.8, -4.95, 1.28], "Si5": [5.17, -0.91, -0.05], "O181": [4.54, -2.64, -2.9], "Hf169": [-5.25, 0.74, -3.08], "O131": [4.4, -0.15, -4.29], "O184": [2.98, -1.85, -5.6]}}, "change of HSE06's formation energy in a cell of twice the area, eV": -0.05, "higher_forms_without_the_electronic_search": {"HSE06": [{"eV_higher": 0.19, "net_spin_moment_mu_B": 1, "new_bonds_angstrom": {"Si1–O238": 1.62, "Hf211–O238": 2.0}, "broken_bonds_angstrom": {"Si1–Si16": 3.53, "O123–Hf211": 2.93}}], "r²SCAN": [{"eV_higher": 0.15, "net_spin_moment_mu_B": 1, "new_bonds_angstrom": {"Si1–O238": 1.62, "Hf211–O238": 2.0}, "broken_bonds_angstrom": {"Si1–Si16": 3.52, "O123–Hf211": 2.87}}, {"eV_higher": 1.03, "net_spin_moment_mu_B": 1, "new_bonds_angstrom": {"Si9–O238": 1.66, "Hf211–O238": 2.01}, "broken_bonds_angstrom": {"Si9–Si17": 3.77}}, {"eV_higher": 1.56, "net_spin_moment_mu_B": 1, "new_bonds_angstrom": {"Si1–O238": 1.62, "Hf213–O238": 2.08}, "broken_bonds_angstrom": {"Si1–Si9": 3.44, "O123–Hf211": 3.0}}]}}, {"charge": "−2", "formation_energy_eV": {"HSE06": -0.99, "HISS": -0.69}, "in_HSE06": {"net_spin_moment_mu_B": 0, "atoms": [{"atom": "O238", "bonds_angstrom": {"Si1": 1.638, "Hf211": 1.983}, "bond_angles_degrees": [134.4], "iao_charge": -0.86}, {"atom": "Si1", "bonds_angstrom": {"O119": 1.611, "O117": 1.637, "O238": 1.638, "Si9": 2.351}, "bond_angles_degrees": [96.7, 102.4, 104.8, 109.9, 117.3, 123.3], "iao_charge": 1.39, "iao_charge_in_the_clean_stack": 1.07}, {"atom": "Si16", "bonds_angstrom": {"Si22": 2.351, "Si19": 2.391, "Si8": 2.392}, "bond_angles_degrees": [97.6, 99.4, 110.1], "iao_charge": -0.32, "iao_charge_in_the_clean_stack": -0.18}], "new_bonds_angstrom": {"Si1–O238": 1.64, "Hf211–O238": 1.98}, "broken_bonds_angstrom": {"Si1–Si16": 3.21}, "largest_move_of_a_host_atom_angstrom": {"within 5 Å": 1.08, "beyond": 0.22}, "included_correction_for_periodic_images_eV": 0.12, "near_atoms_angstrom": {"Si9": [0.96, 0.4, 1.0], "Si1": [0.74, -1.14, -0.76], "O119": [-0.42, -1.04, -1.88], "O238": [2.2, -0.88, -1.44], "O117": [0.81, -2.74, -0.38], "Si16": [-1.78, -2.11, 0.98], "Si17": [-0.51, 1.62, 2.45], "Si2": [2.12, 2.18, -0.11], "O118": [0.87, 3.23, -0.35], "Si18": [2.24, -0.91, 2.51], "Si14": [-1.91, 3.11, 1.28], "O120": [2.82, 2.15, -1.58], "Hf213": [-0.09, -1.51, -3.76], "Si22": [-3.19, -1.03, 2.51], "O155": [0.54, 2.61, -3.26], "Si4": [2.08, -3.67, 0.07], "O175": [1.4, -0.14, -4.01], "Si19": [-0.64, -3.6, 2.48], "Hf211": [3.01, -1.29, -3.2], "Si8": [-3.47, -3.3, -0.22]}}, "change of HSE06's formation energy in a cell of twice the area, eV": 0.04, "higher_forms_without_the_electronic_search": {"HSE06": [{"eV_higher": 0.11, "net_spin_moment_mu_B": 0, "new_bonds_angstrom": {"Si1–Si4": 2.33, "Si1–O238": 1.63, "Si9–O117": 1.63, "Hf211–O238": 1.97}, "broken_bonds_angstrom": {"Si1–Si9": 3.0, "Si1–Si16": 3.44, "Si4–O117": 3.45, "O123–Hf211": 3.01}}], "r²SCAN": [{"eV_higher": 0.05, "net_spin_moment_mu_B": 0, "new_bonds_angstrom": {"Si1–Si4": 2.33, "Si1–O238": 1.63, "Si9–O117": 1.64, "Hf211–O238": 1.98}, "broken_bonds_angstrom": {"Si1–Si9": 3.0, "Si1–Si16": 3.5, "Si4–O117": 3.42, "O123–Hf211": 2.95}}, {"eV_higher": 0.21, "net_spin_moment_mu_B": 0, "new_bonds_angstrom": {"Si4–O238": 1.67, "Hf211–O238": 1.97}, "broken_bonds_angstrom": {"Si4–Si11": 2.88, "O123–Hf211": 2.93}}, {"eV_higher": 0.53, "net_spin_moment_mu_B": 0, "new_bonds_angstrom": {"Si9–O238": 1.7, "Hf211–O238": 1.99}, "broken_bonds_angstrom": {"Si9–Si17": 3.24, "Hf206–O237": 2.86}}, {"eV_higher": 0.77, "net_spin_moment_mu_B": 0, "new_bonds_angstrom": {"Si1–Si4": 2.46, "Si9–O117": 1.64, "Si9–O238": 1.66, "Hf211–O238": 2.01}, "broken_bonds_angstrom": {"Si1–Si9": 2.75, "Si4–O117": 3.47, "Si9–Si17": 3.39, "Hf206–O237": 2.84}}, {"eV_higher": 1.44, "net_spin_moment_mu_B": 0, "new_bonds_angstrom": {"Si1–O238": 1.62, "Hf213–O238": 2.04}, "broken_bonds_angstrom": {"Si1–Si9": 3.06}}]}}], "to_add_to_HSE06's_formation_energies_eV": {"with O from amorphous HfO₂ that is in equilibrium with the element Hf": 5.2}, "charges_tried_and_not_held": {"HSE06": {"+1": "a hole lay in the stack's own filled states, wholly or in part"}, "r²SCAN": {"+1": "a hole lay in the stack's own filled states, wholly or in part"}}, "agreement_of_the_functionals": {"formation_energies_of_one_sign": "3 of 3"}, "run_times": ["r²SCAN relaxation in our DFT code, 23 runs (237 to 238 atoms): 119 to 630 s each on 16 vCPUs (AMD EPYC, Intel Xeon, Intel Xeon 6975P-C).", "search of the defect's forms with the learned potential PET-MAD, 2 runs (238 atoms): 808 to 1,192 s each on 16 vCPUs (AMD EPYC).", "r²SCAN single point with a search for lower states in our DFT code, 7 runs (237 to 238 atoms): 243 to 2,757 s each on 16 vCPUs (AMD EPYC, AMD EPYC 9755, Intel Xeon, Intel Xeon 6975P-C).", "r²SCAN rough single points on the proposed forms in our DFT code, 4 runs (238 atoms): 97 to 293 s each on 16 vCPUs (AMD EPYC, AMD EPYC 9755).", "relaxations with a learned potential, and not DFT, 6 runs (238 atoms): 8 to 14 s each on one shared H100.", "HSE06 relaxation in our DFT code, 4 runs (237 to 238 atoms): 712 to 3,042 s each on 16 vCPUs (AMD EPYC, Intel Xeon, Intel Xeon Platinum 8488C).", "HSE06 single point with a search for lower states in our DFT code (237 atoms): 1,194 s on 32 vCPUs (AMD EPYC).", "HSE06 relaxation in our DFT code, 3 runs (238 atoms): 1,041 to 3,028 s each on 32 vCPUs (AMD EPYC, Intel Xeon).", "HSE06 single point with a search for lower states in our DFT code, 4 runs (238 atoms): 56 to 77 s each on one H100.", "HISS single point with a search for lower states in our DFT code, 3 runs (238 atoms): 68 to 94 s each on one H100.", "HISS single point with a search for lower states in our DFT code (237 atoms): 1,365 s on 32 vCPUs (AMD EPYC).", "TASK single point with a search for lower states in our DFT code, 3 runs (238 atoms): 19 to 27 s each on one H100.", "TASK single point with a search for lower states in our DFT code (237 atoms): 240 s on 16 vCPUs (AMD EPYC).", "r²SCAN relaxation in our DFT code (237 atoms): 25 s on one H100.", "HSE06 relaxation in our DFT code (474 atoms): 61 s on one H200.", "HSE06 relaxation in our DFT code, 3 runs (475 atoms): 62 to 129 s each on one H100."]}